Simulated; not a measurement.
{"formula": "Bi3SiO7", "space_group": "P6_3", "property": "band gap", "method": {"name": "HSE06, without phonons or spin–orbit coupling", "program": "dft", "known_error": "In our tests HSE06 and r²SCAN disagreed on which magnets are half-metals, as on Co₂MnSi and Co₂FeSi, and we have no test of one spin's gap against measurement."}, "notes": ["HSE06 exaggerates a metal's splitting of the spins, and can make a half-metal of one that really has no such gap, or no moments.", "The calculation keeps the crystal's symmetry, so it could miss a gap that needs orbitals or charges to order, or atoms to pair.", "The remaining notes are on the crystal's structure and ground state.", "Without a U, r²SCAN can turn an insulating oxide or halide with moments into a metal.", "r²SCAN can give a metal moments that are too large, or that the real one lacks, and can choose the wrong order."], "caution": "The crystal's structure or ground state is in some doubt; see the notes after the results.", "structure": {"cell": {"a": 8.126, "c": 5.351}, "sites": [["Bi", "6c", 0.0973, 0.3429, 0], ["Si", "2b", "1/3", "2/3", 0.5251], ["O", "2b", "1/3", "2/3", 0.2198], ["O", "6c", 0.0841, 0.2425, 0.3739], ["O", "6c", 0.1205, 0.5891, 0.6467]], "relaxed_in": "r²SCAN", "starting_structure": "a calculated one from the Materials Project"}, "values": {"band_gap_eV": 0.0, "gap_of_one_spin_eV": 4.43, "sizes_of_the_largest_moments_within_atomic_spheres_μB": {"O": 0.16}}, "ground_state": {"method": "r²SCAN", "program": "dft", "energy_above_hull_meV_per_atom": 105, "band_gap_eV": 0.0, "band_gap_with_spin_orbit_eV": 0.0, "magnetic_order": "ferromagnetic", "kind_of_order_is_decided_in_this_method": false}, "notes_on_the_results": {"notes": ["The bands touch, cross or nearly do, so any gap is under 0.05 eV.", "The band edges aren't followed once the gap has closed, so how far the bands overlap or have crossed is unknown.", "It is a half-metal in HSE06: the majority spin has a gap of 4.43 eV, with the Fermi level about 0.4 eV above the gap's lower edge.", "In r²SCAN it is a half-metal too.", "The remaining notes are on the crystal's structure and ground state.", "The magnetic order is undecided, since a rougher run with opposed spins, which are slight within the atomic spheres, ended near or below parallel spins and wasn't followed up.", "The ground state's Fermi level lies about 0.3 eV below a gap of about 3.4 eV, with 2 holes between them for every 22 atoms.", "By the formula's charges, its Bi has a partly filled s shell, so in the real crystal those ions may split into two valences, and have no moments. In our tests the lowest forms of BaBiO₃, SrBiO₃ and BiO₂ had two Bi sites and no moments."]}, "run_times": {"this_property": ["HSE06 single point with band energies (22 atoms, 80 k-points, bands at 11 k-points, spin-polarised): 4.2 min on 16 vCPUs (AMD EPYC)."]}}